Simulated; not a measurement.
{"formula": "LaRh", "space_group": "Cmcm", "property": "relaxed structure and ground state", "method": {"name": "r²SCAN+D4", "program": "dft", "in_general": "The crystal is relaxed with density functional theory in a plane-wave PAW code, using r²SCAN+D4, with spin. That is r²SCAN, a meta-GGA functional, with the D4 correction for dispersion forces. DFT starts from a learned potential's guess (PET-MAD or PET-OMat) where that lies near the starting structure, and from the starting structure too where the guess goes far. A few collinear magnetic orders are tried wherever a moment survives, and the relaxation keeps the starting symmetry unless such an order lowers it. All this is at 0 K, for perfectly ordered crystals, without zero-point energy, spin–orbit coupling or a Hubbard U. D4 adds an attraction between pairs of atoms, whose strength goes by their elements, their numbers of neighbours and their estimated charges, and a term for triples. For many elements the pairs' strength can change abruptly with the number of neighbours, which put steps of up to 40 meV per atom in the energies of their measured crystals as we scaled the cells. Such steps turned up with Be, Na, Mg, K, Ca, Cr, Mn, Fe, Co, Ni, Rb, Sr, Tc, Ru, Pd, In, Sn, Cs, Ba, Eu, Re, Os, Tl and Pb, though seldom with some of them. Smaller ones, of up to about 7 meV per atom, also turned up with some of the other elements, most often Mo and W."}, "values": {"volume_Å3_per_atom": 23.31, "density_g_per_cm3": 8.61, "formation_energy_eV_per_atom": -0.743, "band_gap_eV": 0.0, "magnetic_order": "none"}, "structure": {"cell": {"a": 3.957, "b": 11.422, "c": 4.126}, "sites": [["La", "4c", 0, 0.1386, 0.25], ["Rh", "4c", 0, 0.4112, 0.25]], "relaxed_in": "r²SCAN+D4", "starting_structure": "a calculated one from the Materials Project", "before_relaxation": {"space_group": "Cmcm", "cell": {"a": 3.965, "b": 11.485, "c": 4.148}, "sites": [["La", "4c", 0, 0.1386, 0.25], ["Rh", "4c", 0, 0.4116, 0.25]]}}, "notes_on_the_results": {"notes": ["Relaxed LaRh: space group Cmcm, 4 atoms in the primitive cell, 23.31 Å³ per atom, 8.61 g/cm³", "Neighbours: La has 7 Rh (4 at 2.91, 1 at 3.11 and 2 at 3.27 Å) and 8 La (2 at 3.78, 4 at 3.83 and 2 at 3.96 Å). Rh has 2 Rh at 2.89 Å and 7 La (4 at 2.91, 1 at 3.11 and 2 at 3.27 Å).", "Formation energy: −0.743 eV per atom, from double hcp La (space group P6_3/mmc) and fcc Rh (space group Fm-3m).", "Magnetism: no moments. No lower state came from starting with parallel spins.", "Band gap (r²SCAN+D4): none, so it is a metal. The density of states at the Fermi level, averaged over about 0.1 eV, is 0.36 per eV per atom."]}, "run_times": {"this_calculation": ["r²SCAN+D4 single point, 4 runs (4 atoms): from 5 s (120 k-points, spin-polarised) to 10 s (324 k-points, spin-polarised, light settings) on 4 vCPUs (AMD EPYC), summing to 27 s.", "r²SCAN+D4 relaxation (4 atoms, 400 k-points, 7 steps): 15 s on 4 vCPUs (AMD EPYC).", "r²SCAN+D4 relaxation (4 atoms, 2,304 k-points, 5 steps): 12 s on 16 vCPUs (AMD EPYC).", "r²SCAN+D4 single point with band energies (4 atoms, 480 k-points, bands at 358 k-points): 10 s on 4 vCPUs (AMD EPYC).", "Together these used 6.7 vCPU-minutes."]}}